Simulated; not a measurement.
{"formula": "ZrTi2C2", "space_group": "R-3m", "property": "optical response and colour of a metal", "method": {"name": "r²SCAN", "program": "dft", "known_error": "In our tests on 21 metals, its reflectance near 633 nm missed the measured one by 4 percentage points in the median, but by 19 to 28 in copper, TiN and AuAl₂, and in an earlier test by 38 in VN."}, "notes": ["The spectrum is that of independent particles, without local fields or spin–orbit coupling. The free electrons' damping isn't calculated, but taken as 0.1 eV. The transitions between bands are smeared by 0.1 eV, and their lifetimes, which would smooth peaks and dips, are left out.", "A reflectance is a flat surface's at normal incidence, and the colour is that of its mirror reflection in daylight. They and ε are means over polarisations. The film is free-standing and has that mean ε, and the sunlight is AM1.5G. The sphere is far smaller than the wavelength, and a value for a range is a mean over photon energy. The dip is the lowest clear local minimum from 390 to 750 nm, and its place is only rough.", "The lowest plasmon is taken as the first energy at which ε₁ rises through zero with an ε₂ under 2, or under 5 if that zero is sharp. The strongest peak of energy loss can lie far higher. Over 8 eV ε₁ often grazes zero, so the plasmon can be many eV wide, and another zero could have counted. Its energy hasn't been tested against measurement."], "values": {"unscreened_plasma_energy_of_free_electrons_eV": 3.21, "least_unscreened_plasma_energy_over_polarisations_eV": 2.7, "polarisation_of_plasmon_and_onset": "across c", "lowest_plasmon_eV": 9.14, "interband_onset_eV": null, "reflectance_percent": {"450 nm": 41, "550 nm": 43, "633 nm": 44, "650 nm": 44}, "permittivity_at_633_nm": {"ε1": 5.2, "ε2": 15}, "dip_in_reflectance": {"wavelength_nm": 440, "reflectance_percent": 41}, "interband_ε2": {"0.5 eV": 31, "0.75 eV": 42, "1 eV": 20, "1.25 eV": 19, "1.5 eV": 20, "2 eV": 15, "3 eV": 14, "5 eV": 8.6}, "colour_CIELAB": {"L*": 72, "a*": 0, "b*": 1, "C*": 1}, "sunlight_absorbed_by_an_opaque_piece_percent": 51, "daylight_through_a_10_nm_film_percent": 30, "width_of_hyperbolic_range_eV": 0.0, "absorption_of_a_small_sphere_in_water_um2_per_um3": {"400 to 700 nm": 14, "700 to 1350 nm": 6.5}, "mean_interband_ε2_from_800_to_2500_nm": 26}, "structure": {"cell": {"a": 3.184, "c": 22.965}, "sites": [["Zr", "3a", 0, 0, 0], ["Ti", "6c", 0, 0, 0.2246], ["C", "6c", 0, 0, 0.3973]], "relaxed_in": "r²SCAN", "starting_structure": "a calculated one from the Alexandria database"}, "ground_state": {"method": "r²SCAN", "program": "dft", "energy_above_hull_meV_per_atom": 96, "magnetic_order": "none"}, "notes_on_the_results": {"notes": ["The free electrons' plasma energy is 3.21 eV (3.4 across c and 2.7 along c). The plasmon is given for light polarised across c, where the crystal conducts best. That polarisation's ε₁ first rises through zero at 0.55 eV, but with an ε₂ of 44 that is too damped to count as a plasmon. The lowest zero that is sharp, or has little loss, is the plasmon at 9.14 eV.", "Up to 8 eV, the mean ε₂ of the transitions between bands has local peaks of 43 at 0.7 eV and 6.9 at 7.6 eV. For light polarised across c, the ε₂ of the transitions between bands is already over 1 at 0.3 eV, the lowest energy that is looked at, so no onset is given. A clear window, in which it stays under 1 just above the plasmon, is looked for only where the plasmon lies under 5 eV.", "At 633 nm, depending on the polarisation, it reflects 42% across c and 47% along c, a contrast of 5 points.", "The absorption of a small sphere of it in water has no strong, clear peak between 0.5 and 5 eV, but rises to 54 μm² per μm³ by 5 eV. The sphere's plasmon needs ε₁ near −3.5 and a small ε₂.", "From 4.65 eV to 5.50 eV, ε₁ is negative for one polarisation and positive for another, and that is the widest of several such stretches. But to count as hyperbolic it has to be larger in size than ε₂ in both, and no such range is 0.05 eV wide. Within that stretch it comes nearest at 4.96 eV, where ε is −1.8 + 9.3i across c and 1.5 + 7.9i along c."]}, "run_times": {"this_property": ["r²SCAN single point with independent-particle optics (5 atoms, 1,024 k-points, 37 empty bands): 11 min on 4 vCPUs (AMD EPYC)."]}}